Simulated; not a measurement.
{"formula": "Li2BaThBr8", "space_group": "P2/m", "property": "orbital make-up of the electronic states", "method": {"name": "r²SCAN+rVV10, with Löwdin's projections of the states", "program": "our DFT code", "known_error": "In our tests on 61 crystals, our DFT code and VASP agreed within 0.05 eV on a centre and 1 point on a share nine times in ten, but another choice of orbitals often changes a share by 10 to 60% of itself, and typically moves a centre by 0.1 eV, or by 0.3 for an early metal's d and 0.7 for a metal's p."}, "notes": ["Our DFT code projects the states on free atoms' orbitals, made orthogonal by Löwdin's method, and our own script averages over energy, so counts and shares are approximate.", "A shell's centre is the mean energy of the middle 80% of its filled states, over all its element's atoms, and its marks are the means around their 10% and 90% points. Its count includes its share of the bonds, so a formally empty shell has one too.", "Energies are from the valence-band top, and states are counted down to −12 eV, or −17 for Ba 5p, Th 6d and Br 4p. A shell may have gaps between its marks, so its centre is a mean and needn't be a level. Weight in a distant band can pull a mark far out, and the centre too.", "The shares of the highest filled and the lowest empty state are means over any states that are degenerate with them. Those within 0.3 eV can differ, since a flatter band nearby can outweigh that state.", "In reality the 5f states of Th are much changed by spin–orbit coupling and by correlation, which are left out, so their figures are only a rough guide.", "The rest of the states lies in shells that aren't named, such as most elements' outer s, or in no orbital, as between the atoms. Most metals' empty p shells aren't projected on, so their neighbours' counts and shares take in part of that weight.", "The empty d shell of Ba is projected on for the shares, and not for the counts.", "The d shells of Ba and Th are wide enough to take in part of the neighbours' states, so their weight in the filled states can be too high.", "The f shell of Th is empty in the free atom, so its count is mixed in from other states, and its weight in the filled states depends much on the projection.", "r²SCAN puts the empty f levels of Th too low, so their share of the lowest empty states can be too high.", "These states are calculated without spin–orbit coupling, which would split Ba 5p, Br 4p, Th 5f and Th 6d.", "The remaining notes are on the crystal's structure and ground state.", "The gap of a halide in r²SCAN+rVV10 is typically 25 to 35% too narrow, by our tests.", "With spin–orbit coupling a gap in r²SCAN+rVV10 is usually too narrow, so it needn't be nearer the real one than the gap without."], "values": {"filled_shells": {"Ba 5p": {"electrons_per_atom": 6.0, "centre_eV": -11.37, "lower_mark_eV": -12.0, "upper_mark_eV": -11.2}, "Th 6d": {"electrons_per_atom": 2.1, "centre_eV": null, "lower_mark_eV": null, "upper_mark_eV": -1.1}, "Th 5f": {"electrons_per_atom": 0.6, "centre_eV": -1.03, "lower_mark_eV": -1.9, "upper_mark_eV": -0.4}, "Br 4p": {"electrons_per_atom": 5.5, "centre_eV": -1.29, "lower_mark_eV": -2.5, "upper_mark_eV": -0.3}}, "shares_within_0.3_eV_of_the_valence_band_top_percent": {"Br 4p": 96, "Th 6d": 1, "Th 5f": 1, "Ba 5d": 1, "the rest": 1}, "shares_within_0.3_eV_of_the_conduction_band_bottom_percent": {"Th 5f": 87, "Th 6d": 5, "Br 4p": 3, "Ba 5d": 3, "the rest": 3}, "shares_of_the_highest_filled_state_percent": {"Br 4p": 98, "the rest": 2}, "shares_of_the_lowest_empty_state_percent": {"Th 5f": 84, "Ba 5d": 9, "Br 4p": 2, "the rest": 4}}, "structure": {"cell": {"a": 6.557, "b": 9.389, "c": 6.575, "beta": 95.42}, "sites": [["Li", "2i", 0, 0.1916, 0], ["Ba", "1g", 0.5, 0, 0.5], ["Th", "1h", 0.5, 0.5, 0.5], ["Br", "2m", 0.2174, 0, 0.8567], ["Br", "2n", 0.2496, 0.5, 0.819], ["Br", "4o", 0.2434, 0.2759, 0.3198]], "relaxed_in": "r²SCAN+rVV10", "starting_structure": "a calculated one from the Alexandria database"}, "ground_state": {"method": "r²SCAN+rVV10", "program": "our DFT code", "energy_above_hull_meV_per_atom": 101, "magnetic_order": "none"}, "notes_on_the_results": {"notes": ["Part of Th 6d lies far down, among the s bands, which pull its lower mark down to −13.6 eV, and can pull its centre too, which comes out at −3.39 eV, so neither is given as a value.", "The highest energy at which Ba 5p holds most of the states is −11.15 eV, and the next band begins 8.10 eV above that."]}, "run_times": {"this_property": ["Our DFT code, r²SCAN+rVV10 single point with density of states, 2 runs (12 atoms, 48 k-points, 486-point k-mesh for the density of states): 17 to 23 s each on 16 vCPUs (AMD EPYC).", "Of these, the runs added for the analysis of the shells (methods run: r²SCAN+rVV10) used 4.5 vCPU-minutes.", "Of these, the runs added for the analysis of the band edges (methods run: r²SCAN+rVV10) used 6.1 vCPU-minutes.", "A calculation may also rest on runs that weren't added for it."]}}